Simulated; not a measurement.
{"formula": "C5H15NO7P2", "space_group": "P-1", "property": "relaxed structure and formation energy", "method": {"name": "r²SCAN+rVV10", "program": "dft", "known_error": "On molecular and organic crystals with hydrogen in our tests, none with a Hubbard U, it put 14 formation energies 0.1 eV per atom below their measured enthalpies, and made volumes 5% too small, on average. Its competing phases and elements may have used any of our builds. Put on one zero, their energies agreed within 0.13 meV per atom in nine of ten, but about one magnetic run in fifty ended in another state."}, "notes": ["DFT took every step of the relaxation. No distortion of lower symmetry was looked for, except any that an order of spins or orbitals brings, so the crystal may be unstable against one.", "The hull is built from a list of measured and predicted phases of these elements, in the same method. Most of those were relaxed by a learned potential and then loosely by DFT, which in a few left the potential's cell as it was.", "The formation energy leaves out zero-point energy, which matters with so much hydrogen, and in our tests those of compounds rich in N–H bonds lay 0.06 to 0.19 eV per atom below their measured enthalpies.", "The cohesive energy is relative to free atoms, and not to free molecules.", "An organic compound can lie far above the hull and still keep, since its bonds change only over high barriers.", "The groups are judged by their atoms' distances, and leave out bonds to metals.", "A label such as C1 counts that element's sites, in the structure's order.", "The formation energy is relative to graphite, H₂ molecules, black P (measured enthalpies usually start from red P or else from white P, which lies higher), O₂ molecules and N₂ molecules.", "Our list of phases has no other structure of this formula, so none was compared.", "In a crystal of molecules, the gap in r²SCAN+rVV10 was typically 35 to 45% narrower than by G₀W₀ in our tests."], "caution": "Some of these results are doubtful; see the notes after them.", "values": {"formation_energy_eV_per_atom": -0.82, "energy_above_hull_meV_per_atom": 106, "cohesive_energy_eV_per_atom": 4.33, "band_gap_eV": 6.59, "gap_is_direct": false, "least_direct_gap_eV": 6.69, "density_g_per_cm3": 1.72, "volume_Å3_per_atom": 8.45, "magnetic_order": "none", "covalent_groups_of_non_metals_per_formula_unit": {"C5H13NO6P2": 1, "H2O": 1}, "dimensions_of_bonding": 0, "is_polar": false, "nearest_neighbours_Å": {"H–O": 0.98, "H–N": 1.03, "C–H": 1.09, "P–O": 1.49}, "neighbours": {"C1": "1 H at 1.10 Å, 1 N at 1.51 Å and 2 P at 1.84 and 1.85 Å", "C2 and C4": "2 H at 1.09 Å (109 to 111° apart), 1 N at 1.52 to 1.53 Å and 1 C at 1.51 to 1.53 Å (N–C–C 102 to 106°)", "C3 and C5": "2 H at 1.09 Å (108 to 109° apart) and 2 C at 1.51 to 1.54 Å (C–C–C 103 to 105°)", "H1, H2, H4, H7, H9, H11, H12, H13 and H15": "1 C at 1.09 to 1.10 Å", "H3 and H10": "2 O (1 at 1.04 to 1.10 and 1 at 1.32 to 1.42 Å) (171 to 179° apart)", "H5": "1 N at 1.03 Å, facing 1 O at 1.88 Å (N–H···O 157°)", "H6": "1 O at 1.02 Å, facing 1 O at 1.49 Å (O–H···O 179°)", "H8 and H14": "1 O at 0.98 to 0.99 Å, facing 1 O at 1.65 to 1.73 Å (O–H···O 156 to 168°)", "P1 and P2": "3 O at 1.49 to 1.57 Å and 1 C at 1.84 to 1.85 Å", "O1 and O3": "1 H at 1.42 to 1.49 Å and 1 P at 1.50 to 1.51 Å", "O2, O4 and O5": "1 H at 1.02 to 1.10 Å and 1 P at 1.53 to 1.57 Å", "O6": "1 P at 1.49 Å", "O7": "3 H (1 at 0.98, 1 at 0.99 and 1 at 1.32 Å)", "N": "1 H at 1.03 Å and 3 C (1 at 1.51, 1 at 1.52 and 1 at 1.53 Å)"}, "lowest_mixture_of_other_formulas": [{"formula": "NH4(H3PO4)(H2PO4)", "space_group": "P2_1/c", "share_of_atoms": 0.333, "formation_energy_eV_per_atom": -1.438, "structure_is_from": "the Materials Project"}, {"formula": "CH4", "space_group": "I-43m", "share_of_atoms": 0.25, "formation_energy_eV_per_atom": -0.258, "structure_is_from": "the Materials Project"}, {"formula": "CH5PO3", "space_group": "P2_1/c", "share_of_atoms": 0.167, "formation_energy_eV_per_atom": -1.091, "structure_is_from": "the Materials Project"}, {"formula": "(NH4)4P4O12", "space_group": "Cmce", "share_of_atoms": 0.15, "formation_energy_eV_per_atom": -1.334, "structure_is_from": "the Materials Project"}, {"formula": "C", "share_of_atoms": 0.1}], "energy_above_that_mixture_meV_per_atom": 106}, "structure": {"cell": {"a": 7.049, "b": 7.522, "c": 9.993, "alpha": 98.94, "beta": 98.02, "gamma": 100.46}, "sites": [["C", "2i", 0.0367, 0.3611, 0.1737], ["C", "2i", 0.0625, 0.1392, 0.3451], ["C", "2i", 0.2401, 0.1075, 0.4384], ["C", "2i", 0.3619, 0.2985, 0.2855], ["C", "2i", 0.4127, 0.1502, 0.3622], ["H", "2i", -0.0161, 0.2322, 0.3977], ["H", "2i", 0.0404, 0.9874, 0.7038], ["H", "2i", 0.0692, 0.798, 0.133], ["H", "2i", 0.1308, 0.4271, 0.1089], ["H", "2i", 0.1389, 0.1208, 0.1515], ["H", "2i", 0.186, 0.5524, 0.5565], ["H", "2i", 0.2161, 0.9664, 0.4563], ["H", "2i", 0.2465, 0.2828, 0.886], ["H", "2i", 0.2664, 0.2011, 0.5373], ["H", "2i", 0.3141, 0.048, 0.9046], ["H", "2i", 0.3777, 0.4302, 0.3533], ["H", "2i", 0.4352, 0.3157, 0.1984], ["H", "2i", 0.4226, 0.0293, 0.2892], ["H", "2i", 0.4645, 0.2972, 0.9668], ["H", "2i", 0.4476, 0.8024, 0.5683], ["P", "2i", 0.0037, 0.4481, 0.6998], ["P", "2i", 0.1916, 0.7599, 0.9426], ["O", "2i", 0.0367, 0.3004, 0.7814], ["O", "2i", 0.1259, 0.8778, 0.0654], ["O", "2i", 0.1661, 0.6035, 0.4173], ["O", "2i", 0.2018, 0.5193, 0.6522], ["O", "2i", 0.3019, 0.8995, 0.8688], ["O", "2i", 0.2977, 0.6189, 0.9861], ["O", "2i", 0.3274, 0.2259, 0.9483], ["N", "2i", 0.1446, 0.2273, 0.2319]], "relaxed_in": "r²SCAN+rVV10", "before_relaxation": {"source": "a measured one from the Crystallography Open Database", "space_group": "P-1", "cell": {"a": 7.167, "b": 7.535, "c": 10.052, "alpha": 98.14, "beta": 99.1, "gamma": 99.59}, "sites": [["C", "2i", 0.0323, 0.3568, 0.1724], ["C", "2i", 0.0703, 0.1384, 0.3481], ["C", "2i", 0.2491, 0.1078, 0.4391], ["C", "2i", 0.3586, 0.2953, 0.2826], ["C", "2i", 0.4158, 0.1514, 0.3631], ["H", "2i", 0.004, 0.221, 0.393], ["H", "2i", 0.02, 0.974, 0.69], ["H", "2i", 0.079, 0.811, 0.114], ["H", "2i", 0.114, 0.412, 0.118], ["H", "2i", 0.138, 0.13, 0.167], ["H", "2i", 0.187, 0.546, 0.579], ["H", "2i", 0.23, 0.986, 0.454], ["H", "2i", 0.261, 0.286, 0.883], ["H", "2i", 0.276, 0.191, 0.528], ["H", "2i", 0.307, 0.031, 0.91], ["H", "2i", 0.367, 0.409, 0.338], ["H", "2i", 0.418, 0.303, 0.206], ["H", "2i", 0.427, 0.043, 0.3], ["H", "2i", 0.45, 0.263, 0.909], ["H", "2i", 0.463, 0.8, 0.575], ["P", "2i", 0.0082, 0.4556, 0.7025], ["P", "2i", 0.1909, 0.767, 0.9435], ["O", "2i", 0.0452, 0.3096, 0.7857], ["O", "2i", 0.1199, 0.8753, 0.0657], ["O", "2i", 0.1606, 0.5962, 0.4137], ["O", "2i", 0.2, 0.5271, 0.6544], ["O", "2i", 0.2919, 0.9068, 0.8716], ["O", "2i", 0.2995, 0.6272, 0.9891], ["O", "2i", 0.3397, 0.2355, 0.9439], ["N", "2i", 0.1437, 0.2236, 0.2321]]}}, "measured": ["The calculation began from the structure of COD 7051129 (New J. Chem., 2001, doi:10.1039/b102282m)."], "notes_on_the_results": {"notes": ["The strongest bonds, judged by their lengths, form separate C₁₀H₃₀P₄O₁₄N₂ groups, and the shortest contact between those is H–O at 1.49 Å. Between atoms other than H it is O–O at 2.52 Å.", "Started from a learned potential's guess instead, DFT ends with 2 of the 60 atoms over 0.15 Å from the places that are given, by up to 0.33 Å for H. That is 35 meV lower for all 60 atoms together.", "No moments survive from a start with parallel spins.", "The band gap is indirect, from a point near k = (0.37, 0.04, 0.38) to Γ. The least direct gap lies at Γ. Here k is in the reciprocal axes of the conventional cell."]}, "run_times": {"relaxation_and_ground_state": ["The learned potential PET-MAD, first guess at the structure, which DFT may not use (60 atoms): 31 s on 4 vCPUs (AMD EPYC).", "r²SCAN+rVV10 single point, 2 runs (60 atoms, 24 k-points, spin-polarised): 22 to 28 s each on 16 vCPUs (Intel Xeon).", "r²SCAN+rVV10 relaxation, 5 runs (60 atoms): from 15 s (96 k-points, 2 steps) to 79 s (24 k-points, 13 steps) on 16 vCPUs, summing to 3.3 min.", "r²SCAN+rVV10 single point with band energies, 2 runs (60 atoms, 24 k-points): 23 s (bands at 45 k-points) and 50 s (bands at 110 k-points) on 16 vCPUs (Intel Xeon).", "Together these used 88 vCPU-minutes."]}}